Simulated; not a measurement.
{"formula": "Y2MnSe4", "space_group": "Fd-3m", "property": "phonon spectrum", "method": {"name": "harmonic phonons by finite displacements in r²SCAN+rVV10", "program": "The DFT code for the forces and phonopy 4.13 for the interpolation, with our own scripts for the force constants and sums", "known_error": "In our tests of r²SCAN on magnetic insulators, mostly with a U, the highest optical frequency at Γ, without any longitudinal shift, was typically 1% from the measured one and at worst 35% (17 crystals), and the entropy, which lacks the spins' part, up to 22% too low (4)."}, "notes": ["The force constants are from frozen waves at 5 distinct wavevectors, on a superlattice that is at least 16 Å across.", "Its magnetic state has less symmetry than its space group, as has any distortion that comes with it, which can split modes, and where it makes two kinds of one named point, the softer is listed.", "The LO–TO splitting is from Born charges and ε∞ found by perturbation theory with PBEsol+U, on the crystal as relaxed in PBEsol+U, with a U of 3.9 eV on Mn, so the longitudinal modes and the highest frequency are less sure than the rest.", "The optical frequencies at Γ are without the shift of the longitudinal modes.", "The sums over the modes are given whether or not the crystal survives to each temperature, and leave out anharmonicity, thermal expansion and the spins' part.", "An instability between the calculated wavevectors could be missed, as could a weak one to a uniform strain.", "The Debye temperature is that of a Debye spectrum with the same mean frequency, and can lie far from the usual one, which rests on the sound waves.", "The dispersion's lines are in the reciprocal axes of the conventional cell, and run from Γ up to the wave that doubles the primitive cell. A point with * is interpolated, which is least sure for the lowest branches, and can make a real mode imaginary. At ζ = 0 the longitudinal modes have their shift for that direction. The moments make some equivalent directions unlike. Each line is only one of those, and its indices don't say which.", "The remaining notes are on the crystal's structure and ground state.", "Without a U, the gap in r²SCAN+rVV10 of a compound with moments on an open d shell can be several times too narrow.", "r²SCAN+rVV10 can choose the wrong magnetic order, or give one to a crystal that really has none."], "structure": {"origin_choice": 2, "cell": {"a": 11.53}, "sites": [["Y", "16c", 0, 0, 0], ["Mn", "8b", 0.375, 0.375, 0.375], ["Se", "32e", 0.247, 0.247, 0.247]], "relaxed_in": "r²SCAN+rVV10", "starting_structure": "a calculated one, made by putting other elements into a structure from the Materials Project or the Crystallography Open Database and relaxing it with the learned potential PET-OMat"}, "values": {"has_imaginary_modes": false, "highest_frequency_cm-1": 249, "optical_frequencies_at_gamma_cm-1": [48, 48, 48, 79, 80, 80, 88, 88, 112, 112, 112, 121, 121, 121, 122, 122, 154, 154, 154, 156, 156, 156, 158, 158, 158, 169, 171, 171, 191, 191, 191, 203, 205, 205, 205, 216, 216, 216, 238], "highest_longitudinal_frequency_at_gamma_cm-1": 249, "frequencies_at_zone_boundary_cm-1": {"L": [36, 36, 44, 55, 55, 76, 76, 84, 84, 89, 100, 102, 121, 121, 121, 125, 126, 126, 126, 126, 150, 150, 156, 156, 156, 161, 168, 168, 175, 176, 176, 188, 188, 201, 201, 202, 202, 209, 210, 212, 236, 246], "X": [44, 44, 54, 54, 73, 73, 83, 83, 84, 84, 109, 109, 112, 112, 122, 122, 128, 128, 128, 128, 145, 145, 155, 155, 156, 156, 166, 166, 176, 177, 192, 192, 199, 199, 200, 200, 202, 203, 217, 217, 227, 227]}, "dispersion_cm-1": {"(ζ, 0, 0)": {"ζ = 0": [0, 0, 0, 48, 48, 48, 79, 80, 81, 88, 88, 112, 112, 112, 121, 121, 121, 122, 122, 154, 154, 154, 156, 156, 158, 158, 158, 169, 171, 171, 175, 191, 191, 203, 205, 205, 205, 206, 216, 216, 238, 249], "ζ = 1/2*": [32, 32, 50, 50, 57, 57, 78, 82, 83, 84, 89, 110, 110, 120, 122, 122, 125, 125, 127, 145, 149, 149, 157, 157, 161, 162, 165, 166, 166, 169, 179, 192, 192, 196, 201, 202, 211, 211, 212, 221, 230, 241], "ζ = 1": [44, 44, 54, 54, 73, 73, 83, 83, 84, 84, 109, 109, 112, 112, 122, 122, 128, 128, 128, 128, 145, 145, 155, 155, 156, 156, 166, 166, 176, 177, 192, 192, 199, 199, 200, 200, 202, 203, 217, 217, 227, 227]}, "(ζ, ζ, 0)": {"ζ = 0": [0, 0, 0, 48, 48, 48, 79, 80, 81, 88, 88, 112, 112, 112, 121, 121, 121, 122, 122, 154, 154, 154, 156, 156, 158, 158, 158, 169, 171, 171, 175, 191, 191, 203, 205, 205, 205, 206, 216, 216, 238, 249], "ζ = 1/2*": [34, 47, 51, 52, 57, 74, 74, 81, 82, 87, 91, 105, 121, 122, 124, 124, 124, 125, 126, 134, 139, 151, 156, 159, 162, 165, 166, 166, 168, 176, 177, 187, 195, 196, 201, 202, 203, 207, 212, 226, 227, 241], "ζ = 1": [44, 44, 54, 54, 73, 73, 83, 83, 84, 84, 109, 109, 112, 112, 122, 122, 128, 128, 128, 128, 145, 145, 155, 155, 156, 156, 166, 166, 176, 177, 192, 192, 199, 199, 200, 200, 202, 203, 217, 217, 227, 227]}, "(ζ, ζ, ζ)": {"ζ = 0": [0, 0, 0, 48, 48, 48, 79, 80, 81, 88, 88, 112, 112, 112, 121, 121, 121, 122, 122, 154, 154, 154, 156, 156, 158, 158, 158, 169, 171, 171, 175, 191, 191, 203, 205, 205, 205, 206, 216, 216, 238, 249], "ζ = 1/4*": [24, 24, 46, 53, 53, 56, 81, 81, 81, 81, 88, 108, 118, 118, 123, 123, 123, 125, 125, 141, 152, 152, 156, 156, 157, 164, 164, 169, 170, 170, 172, 191, 191, 197, 203, 203, 208, 210, 210, 222, 233, 248], "ζ = 1/2": [36, 36, 44, 55, 55, 76, 76, 84, 84, 89, 100, 102, 121, 121, 121, 125, 126, 126, 126, 126, 150, 150, 156, 156, 156, 161, 168, 168, 175, 176, 176, 188, 188, 201, 201, 202, 202, 209, 210, 212, 236, 246]}}, "density_of_states": {"bin_width_cm-1": 20, "percent_of_modes": [0, 2, 9, 6, 8, 5, 17, 10, 15, 8, 13, 5, 1]}, "mean_frequency_cm-1": 141, "mean_frequency_by_element_cm-1": {"Y": 144, "Mn": 152, "Se": 137}, "debye_temperature_of_the_mean_frequency_K": 270, "widest_gap_cm-1": 0, "zero_point_energy_meV_per_atom": 26.2, "vibrational_free_energy_meV_per_atom": {"50 K": 25, "100 K": 21, "200 K": -2, "298 K": -36, "600 K": -183, "1000 K": -438}, "vibrational_entropy_J_per_K_mol_atoms": {"50 K": 4.8, "100 K": 14.1, "200 K": 28.3, "298 K": 37.6, "600 K": 54.7, "1000 K": 67.3}, "isochoric_heat_capacity_J_per_K_mol_atoms": {"50 K": 8.9, "100 K": 17.6, "200 K": 22.7, "298 K": 23.9, "600 K": 24.7, "1000 K": 24.8}, "isochoric_specific_heat_at_298_K_J_per_g_K": 0.305, "mean_on_site_force_constant_N_per_m": {"Y": 128, "Mn": 84, "Se": 99}, "rms_displacement_along_one_axis_at_298_K_Å": {"Y": 0.105, "Mn": 0.109, "Se": 0.105}, "rms_displacement_along_one_axis_at_0_K_Å": {"Y": 0.042, "Mn": 0.05, "Se": 0.044}}, "ground_state": {"method": "r²SCAN+rVV10", "program": "dft", "energy_above_hull_meV_per_atom": 20, "magnetic_order": "antiferromagnetic"}, "notes_on_the_results": {"notes": ["The zone's boundary is listed only where a wave doubles the cell. The softest mode there has 58% of its kinetic energy on Se and 37% on Y, and moves the atoms mostly across the wavevector.", "The spectrum has no gap wider than 6 cm⁻¹.", "The forces are those of its calculated antiferromagnetic order at 0 K."]}, "run_times": {"this_property": ["r²SCAN+rVV10 single point, 65 runs (spin-polarised): from 18 s (28 atoms, 32 k-points) to 2.9 min (56 atoms, 16 k-points) on 16 vCPUs (AMD EPYC), summing to 1.7 h.", "PBEsol+U single point (28 atoms, 18 k-points, spin-polarised): 24 s on 4 vCPUs (AMD EPYC).", "PBEsol+U single point (28 atoms, 64 k-points, spin-polarised): 27 s on 16 vCPUs (AMD EPYC).", "PBEsol+U relaxation (28 atoms, 18 k-points, spin-polarised, 4 steps): 20 s on 16 vCPUs (AMD EPYC).", "PBEsol+U single point with band energies, 2 runs (28 atoms, 64 k-points, spin-polarised): 27 s (bands at 5 k-points) and 47 s (bands at 44 k-points) on 16 vCPUs (AMD EPYC).", "PBEsol+U DFPT permittivity and Born charges with their ground state (28 atoms, 36 k-points, further k-points of its own for the field's response, spin-polarised): 3.2 min on 16 vCPUs (AMD EPYC).", "phonopy, phonon spectrum and thermal properties from given force constants (14 atoms): 3 s on 4 vCPUs (AMD EPYC).", "phonopy, phonon density of states from given force constants (14 atoms): 2 s on 4 vCPUs (AMD EPYC).", "phonopy, phonon dispersion from given force constants (14 atoms): 2 s on 4 vCPUs (AMD EPYC).", "Together these used 29 vCPU-hours."]}}